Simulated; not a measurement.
{"formula": "InAlCl4", "space_group": "Pnma", "property": "infrared spectrum", "method": {"name": "r²SCAN+rVV10, from the harmonic vibrations at Γ and the Born charges, with the response to a field in r²SCAN", "program": "dft", "known_error": "In our tests of r²SCAN on 200 measured infrared and Raman lines of 41 crystals, half of the frequencies were within 1.6% and nine in ten within 7%, soft ones worst, but no intensity was compared with a measurement."}, "notes": ["By symmetry, the optical modes are 11Ag + 7B1g + 11B2g + 7B3g, seen in Raman spectra alone; 10B1u + 6B2u + 10B3u, seen in infrared spectra alone; and 7Au, seen in neither.", "Only a few kinds of bond are examined in naming a mode's motion, so it may also stretch others.", "The lines are at their harmonic, transverse frequencies, and a negative one is imaginary. Stability away from Γ wasn't calculated. Intensities are areas, averaged over directions and for a mole of the formula as it's written. A relative one has the largest as 100, and is null where symmetry forbids the line. Brackets give the direction of the field that is absorbed. Only the main shares of the kinetic energy are given.", "The remaining notes are on the crystal's structure and ground state.", "The gap of a halide in r²SCAN+rVV10 is typically 25 to 35% too narrow, by our tests."], "caution": "Some of these results are doubtful; see the notes after them.", "structure": {"cell": {"a": 10.509, "b": 6.948, "c": 9.265}, "sites": [["In", "4c", 0.2013, 0.25, 0.2249], ["Al", "4c", 0.0667, 0.25, 0.6874], ["Cl", "4c", 0.2406, 0.25, 0.566], ["Cl", "4c", 0.4014, 0.25, 0.9473], ["Cl", "8d", 0.0667, 0.0011, 0.8247]], "relaxed_in": "r²SCAN+rVV10", "starting_structure": "a measured one from the Crystallography Open Database"}, "values": {"infrared_active_lines": 26, "strongest_line_cm-1": 475, "its_intensity_km_per_mol": 404, "total_intensity_km_per_mol": 1312, "highest_polar_longitudinal_frequency_cm-1": 525, "lines": [{"frequency_cm-1": -11, "symmetry": "B2u (∥ b)", "relative_intensity": 5, "raman_active": false, "kinetic_energy": "Cl 69%, In 29%"}, {"frequency_cm-1": -11, "symmetry": "B3g", "relative_intensity": null, "raman_active": true, "kinetic_energy": "In 71%, Cl 28%"}, {"frequency_cm-1": -8, "symmetry": "B1g", "relative_intensity": null, "raman_active": true, "kinetic_energy": "In 60%, Cl 38%"}, {"frequency_cm-1": 3, "symmetry": "Au", "relative_intensity": null, "raman_active": false, "kinetic_energy": "In 79%, Cl 21%"}, {"frequency_cm-1": 19, "symmetry": "B3u (∥ a)", "relative_intensity": 0, "raman_active": false, "kinetic_energy": "In 57%, Cl 43%"}, {"frequency_cm-1": 23, "symmetry": "Ag", "relative_intensity": null, "raman_active": true, "kinetic_energy": "In 81%, Cl 19%"}, {"frequency_cm-1": 28, "symmetry": "B1u (∥ c)", "relative_intensity": 4, "raman_active": false, "kinetic_energy": "Cl 55%, In 40%"}, {"frequency_cm-1": 33, "symmetry": "Ag", "relative_intensity": null, "raman_active": true, "kinetic_energy": "In 95%"}, {"frequency_cm-1": 35, "symmetry": "B2g", "relative_intensity": null, "raman_active": true, "kinetic_energy": "In 80%, Cl 17%"}, {"frequency_cm-1": 41, "symmetry": "Au", "relative_intensity": null, "raman_active": false, "kinetic_energy": "Cl 94%"}, {"frequency_cm-1": 42, "symmetry": "B1g", "relative_intensity": null, "raman_active": true, "kinetic_energy": "Cl 79%, In 21%", "motion": "turns AlCl₄ groups"}, {"frequency_cm-1": 44, "symmetry": "B3u (∥ a)", "relative_intensity": 11, "raman_active": false, "kinetic_energy": "In 65%, Cl 30%"}, {"frequency_cm-1": 48, "symmetry": "B3g", "relative_intensity": null, "raman_active": true, "kinetic_energy": "Cl 76%, In 21%", "motion": "turns AlCl₄ groups"}, {"frequency_cm-1": 48, "symmetry": "Ag", "relative_intensity": null, "raman_active": true, "kinetic_energy": "Cl 78%"}, {"frequency_cm-1": 54, "symmetry": "Au", "relative_intensity": null, "raman_active": false, "kinetic_energy": "Cl 89%"}, {"frequency_cm-1": 55, "symmetry": "B1u (∥ c)", "relative_intensity": 3, "raman_active": false, "kinetic_energy": "In 57%, Cl 40%"}, {"frequency_cm-1": 56, "symmetry": "B3g", "relative_intensity": null, "raman_active": true, "kinetic_energy": "Cl 86%", "motion": "shifts AlCl₄ groups"}, {"frequency_cm-1": 57, "symmetry": "B3u (∥ a)", "relative_intensity": 8, "raman_active": false, "kinetic_energy": "Cl 62%, In 34%"}, {"frequency_cm-1": 60, "symmetry": "B2g", "relative_intensity": null, "raman_active": true, "kinetic_energy": "Cl 74%, In 17%"}, {"frequency_cm-1": 61, "symmetry": "B1g", "relative_intensity": null, "raman_active": true, "kinetic_energy": "Cl 80%", "motion": "shifts AlCl₄ groups"}, {"frequency_cm-1": 61, "symmetry": "B2u (∥ b)", "relative_intensity": 11, "raman_active": false, "kinetic_energy": "Cl 70%, In 29%"}, {"frequency_cm-1": 63, "symmetry": "B1u (∥ c)", "relative_intensity": 3, "raman_active": false, "kinetic_energy": "In 57%, Cl 34%"}, {"frequency_cm-1": 65, "symmetry": "Au", "relative_intensity": null, "raman_active": false, "kinetic_energy": "Cl 85%", "motion": "turns AlCl₄ groups"}, {"frequency_cm-1": 68, "symmetry": "B2g", "relative_intensity": null, "raman_active": true, "kinetic_energy": "In 71%, Cl 27%"}, {"frequency_cm-1": 70, "symmetry": "Ag", "relative_intensity": null, "raman_active": true, "kinetic_energy": "Cl 85%", "motion": "shifts AlCl₄ groups"}, {"frequency_cm-1": 72, "symmetry": "B3u (∥ a)", "relative_intensity": 2, "raman_active": false, "kinetic_energy": "Cl 84%", "motion": "shifts AlCl₄ groups"}, {"frequency_cm-1": 73, "symmetry": "B2g", "relative_intensity": null, "raman_active": true, "kinetic_energy": "Cl 74%, In 18%", "motion": "shifts AlCl₄ groups"}, {"frequency_cm-1": 74, "symmetry": "B3g", "relative_intensity": null, "raman_active": true, "kinetic_energy": "Cl 94%", "motion": "turns AlCl₄ groups"}, {"frequency_cm-1": 76, "symmetry": "B2u (∥ b)", "relative_intensity": 0, "raman_active": false, "kinetic_energy": "Cl 100%", "motion": "turns AlCl₄ groups"}, {"frequency_cm-1": 82, "symmetry": "Ag", "relative_intensity": null, "raman_active": true, "kinetic_energy": "Cl 78%", "motion": "shifts AlCl₄ groups"}, {"frequency_cm-1": 82, "symmetry": "B1g", "relative_intensity": null, "raman_active": true, "kinetic_energy": "Cl 90%", "motion": "turns AlCl₄ groups"}, {"frequency_cm-1": 89, "symmetry": "B2g", "relative_intensity": null, "raman_active": true, "kinetic_energy": "Cl 83%", "motion": "shifts AlCl₄ groups"}, {"frequency_cm-1": 99, "symmetry": "B1u (∥ c)", "relative_intensity": 0, "raman_active": false, "kinetic_energy": "Cl 85%"}, {"frequency_cm-1": 120, "symmetry": "B3g", "relative_intensity": null, "raman_active": true, "kinetic_energy": "Cl 100%", "motion": "bends AlCl₄ groups"}, {"frequency_cm-1": 122, "symmetry": "B1u (∥ c)", "relative_intensity": 2, "raman_active": false, "kinetic_energy": "Cl 99%", "motion": "bends AlCl₄ groups"}, {"frequency_cm-1": 126, "symmetry": "Au", "relative_intensity": null, "raman_active": false, "kinetic_energy": "Cl 100%", "motion": "bends AlCl₄ groups"}, {"frequency_cm-1": 127, "symmetry": "Ag", "relative_intensity": null, "raman_active": true, "kinetic_energy": "Cl 98%", "motion": "bends AlCl₄ groups"}, {"frequency_cm-1": 127, "symmetry": "B2g", "relative_intensity": null, "raman_active": true, "kinetic_energy": "Cl 89%", "motion": "bends AlCl₄ groups"}, {"frequency_cm-1": 128, "symmetry": "B2u (∥ b)", "relative_intensity": 0, "raman_active": false, "kinetic_energy": "Cl 100%", "motion": "bends AlCl₄ groups"}, {"frequency_cm-1": 133, "symmetry": "B1g", "relative_intensity": null, "raman_active": true, "kinetic_energy": "Cl 100%", "motion": "bends AlCl₄ groups"}, {"frequency_cm-1": 134, "symmetry": "B3u (∥ a)", "relative_intensity": 0, "raman_active": false, "kinetic_energy": "Cl 98%", "motion": "bends AlCl₄ groups"}, {"frequency_cm-1": 161, "symmetry": "Au", "relative_intensity": null, "raman_active": false, "kinetic_energy": "Cl 77%, Al 23%", "motion": "bends AlCl₄ groups"}, {"frequency_cm-1": 166, "symmetry": "B2u (∥ b)", "relative_intensity": 6, "raman_active": false, "kinetic_energy": "Cl 77%, Al 22%", "motion": "bends AlCl₄ groups"}, {"frequency_cm-1": 174, "symmetry": "B1g", "relative_intensity": null, "raman_active": true, "kinetic_energy": "Cl 79%, Al 20%", "motion": "bends AlCl₄ groups"}, {"frequency_cm-1": 176, "symmetry": "B1u (∥ c)", "relative_intensity": 5, "raman_active": false, "kinetic_energy": "Cl 82%, Al 16%", "motion": "bends AlCl₄ groups"}, {"frequency_cm-1": 176, "symmetry": "B3u (∥ a)", "relative_intensity": 1, "raman_active": false, "kinetic_energy": "Cl 82%, Al 18%", "motion": "bends AlCl₄ groups"}, {"frequency_cm-1": 176, "symmetry": "Ag", "relative_intensity": null, "raman_active": true, "kinetic_energy": "Cl 82%, Al 18%", "motion": "bends AlCl₄ groups"}, {"frequency_cm-1": 177, "symmetry": "B3g", "relative_intensity": null, "raman_active": true, "kinetic_energy": "Cl 81%, Al 19%", "motion": "bends AlCl₄ groups"}, {"frequency_cm-1": 178, "symmetry": "Ag", "relative_intensity": null, "raman_active": true, "kinetic_energy": "Cl 85%", "motion": "bends AlCl₄ groups"}, {"frequency_cm-1": 182, "symmetry": "B2g", "relative_intensity": null, "raman_active": true, "kinetic_energy": "Cl 83%, Al 16%", "motion": "bends AlCl₄ groups"}, {"frequency_cm-1": 184, "symmetry": "B3u (∥ a)", "relative_intensity": 10, "raman_active": false, "kinetic_energy": "Cl 80%, Al 18%", "motion": "bends AlCl₄ groups"}, {"frequency_cm-1": 188, "symmetry": "B1u (∥ c)", "relative_intensity": 0, "raman_active": false, "kinetic_energy": "Cl 88%", "motion": "bends AlCl₄ groups"}, {"frequency_cm-1": 196, "symmetry": "B2g", "relative_intensity": null, "raman_active": true, "kinetic_energy": "Cl 87%", "motion": "bends AlCl₄ groups"}, {"frequency_cm-1": 349, "symmetry": "B3u (∥ a)", "relative_intensity": 0, "raman_active": false, "kinetic_energy": "Cl 100%", "motion": "stretches Al–Cl symmetrically"}, {"frequency_cm-1": 350, "symmetry": "B2g", "relative_intensity": null, "raman_active": true, "kinetic_energy": "Cl 100%", "motion": "stretches Al–Cl symmetrically"}, {"frequency_cm-1": 355, "symmetry": "B1u (∥ c)", "relative_intensity": 0, "raman_active": false, "kinetic_energy": "Cl 100%", "motion": "stretches Al–Cl symmetrically"}, {"frequency_cm-1": 355, "symmetry": "Ag", "relative_intensity": null, "raman_active": true, "kinetic_energy": "Cl 100%", "motion": "stretches Al–Cl symmetrically"}, {"frequency_cm-1": 475, "symmetry": "B2u (∥ b)", "relative_intensity": 100, "raman_active": false, "kinetic_energy": "Al 66%, Cl 34%", "motion": "stretches Al–Cl antisymmetrically"}, {"frequency_cm-1": 477, "symmetry": "Au", "relative_intensity": null, "raman_active": false, "kinetic_energy": "Al 65%, Cl 35%", "motion": "stretches Al–Cl antisymmetrically"}, {"frequency_cm-1": 481, "symmetry": "B1g", "relative_intensity": null, "raman_active": true, "kinetic_energy": "Al 65%, Cl 35%", "motion": "stretches Al–Cl antisymmetrically"}, {"frequency_cm-1": 481, "symmetry": "Ag", "relative_intensity": null, "raman_active": true, "kinetic_energy": "Al 65%, Cl 35%", "motion": "stretches Al–Cl antisymmetrically"}, {"frequency_cm-1": 483, "symmetry": "B1u (∥ c)", "relative_intensity": 72, "raman_active": false, "kinetic_energy": "Al 66%, Cl 34%", "motion": "stretches Al–Cl antisymmetrically"}, {"frequency_cm-1": 486, "symmetry": "B3g", "relative_intensity": null, "raman_active": true, "kinetic_energy": "Al 66%, Cl 34%", "motion": "stretches Al–Cl antisymmetrically"}, {"frequency_cm-1": 492, "symmetry": "B3u (∥ a)", "relative_intensity": 18, "raman_active": false, "kinetic_energy": "Al 63%, Cl 37%", "motion": "stretches Al–Cl antisymmetrically"}, {"frequency_cm-1": 496, "symmetry": "B3u (∥ a)", "relative_intensity": 60, "raman_active": false, "kinetic_energy": "Al 66%, Cl 34%", "motion": "stretches Al–Cl antisymmetrically"}, {"frequency_cm-1": 499, "symmetry": "Ag", "relative_intensity": null, "raman_active": true, "kinetic_energy": "Al 66%, Cl 34%", "motion": "stretches Al–Cl antisymmetrically"}, {"frequency_cm-1": 501, "symmetry": "B2g", "relative_intensity": null, "raman_active": true, "kinetic_energy": "Al 65%, Cl 34%", "motion": "stretches Al–Cl antisymmetrically"}, {"frequency_cm-1": 506, "symmetry": "B2g", "relative_intensity": null, "raman_active": true, "kinetic_energy": "Al 68%, Cl 32%", "motion": "stretches Al–Cl antisymmetrically"}, {"frequency_cm-1": 518, "symmetry": "B1u (∥ c)", "relative_intensity": 3, "raman_active": false, "kinetic_energy": "Al 67%, Cl 33%", "motion": "stretches Al–Cl antisymmetrically"}]}, "ground_state": {"method": "r²SCAN+rVV10", "program": "dft", "energy_above_hull_meV_per_atom": 0, "magnetic_order": "none"}, "notes_on_the_results": {"notes": ["The Born charges, as means over directions and each element's atoms, are 1.92 for In, 2.59 for Al and −1.13 for Cl. A line's dipole needn't follow from the mean Born charges, since their principal values run from −1.79 to −0.66 for Cl.", "The lowest vibration at Γ, at 11i cm⁻¹, is too near zero to tell whether the crystal would distort.", "The remaining notes are on the crystal's structure and ground state.", "Its volume ends 5% smaller than in the measured structure from which it began, which is beyond the usual error."]}, "run_times": {"this_property": ["r²SCAN+rVV10 finite-difference Γ-point phonons with their ground state (24 atoms, 16 k-points): 4.3 min on 16 vCPUs (Intel Xeon).", "r²SCAN DFPT permittivity and Born charges with their ground state (24 atoms, 16 k-points, further k-points of its own for the field's response): 33 s on 16 vCPUs (AMD EPYC).", "Together these used 78 vCPU-minutes."]}}